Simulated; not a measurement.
{"formula": "Sc4Ta2Ga3C3", "space_group": "C2/c", "property": "plasma frequency and Fermi velocity", "method": {"name": "r²SCAN", "program": "The DFT code and BoltzTraP2 26.3.1", "known_error": "In our tests on 28 metals, its plasma frequencies missed the measured ones by 13% in the median and were mostly too high, most of all in the magnets Fe and FeSn, at 1.7 and 2.6 times the measured."}, "notes": ["BoltzTraP2 interpolated the bands from 2913 irreducible k-points. The sums over the Fermi surface are at 300 K, without spin–orbit coupling. The plasma frequency is Drude's, unscreened. All electrons are taken to have one mean free path λ, which isn't calculated. Correlations that make electrons heavier are left out."], "values": {"plasma_frequency_eV": 2.7, "rms_fermi_velocity_1e5_m_per_s": 3.53, "resistivity_times_mean_free_path_1e-16_ohm_m2": 24.5, "lowest_plasma_frequency_eV": 1.53, "highest_plasma_frequency_eV": 3.19, "resistivity_times_mean_free_path_along_best_axis_1e-16_ohm_m2": 17.8, "resistivity_times_mean_free_path_along_worst_axis_1e-16_ohm_m2": 71.0}, "structure": {"cell": {"a": 9.791, "b": 5.649, "c": 14.167, "beta": 103.82}, "sites": [["Sc", "8f", 0.1155, 0.0749, 0.0954], ["Sc", "8f", 0.2133, 0.0892, 0.4047], ["Ta", "8f", 0.0611, 0.4123, 0.922], ["Ga", "4e", 0, 0.8595, 0.25], ["Ga", "8f", 0.137, 0.4472, 0.2483], ["C", "4c", 0.25, 0.25, 0], ["C", "8f", 0.0788, 0.2635, 0.5]], "relaxed_in": "r²SCAN", "starting_structure": "a calculated one from the Open Quantum Materials Database"}, "ground_state": {"method": "r²SCAN", "program": "dft", "energy_above_hull_meV_per_atom": 25, "magnetic_order": "none"}, "notes_on_the_results": {"notes": ["The plasma frequency is 3.19 eV at 3° from a, 3.06 along b and 1.53 at 3° from the normal to the ab plane, with a root mean square of 2.70. On their own k-mesh, these sums have 0.36 states per eV and atom at the Fermi level.", "The resistivity times λ is 17.8 × 10⁻¹⁶ Ω m² at 4° from a, 19.2 along b and 71.0 at 4° from the normal to the ab plane, with a harmonic mean of 24.5."]}, "run_times": {"this_property": ["r²SCAN single point with band energies, 11 runs (24 atoms, 120 k-points): from 22 s (bands at 57 k-points) to 2.8 min (bands at 1,116 k-points) on 16 vCPUs (AMD EPYC), summing to 15 min.", "BoltzTraP2, band interpolation and Boltzmann transport, 5 runs (24 atoms, 8 bands): from 3 s (57 irreducible k-points) to 44 s (2,913 irreducible k-points) on 4 vCPUs (Intel Xeon), summing to 59 s.", "Together these used 4.2 vCPU-hours."]}}